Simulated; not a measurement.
{"material": "Ge/In₀.₁₂₅Al₀.₈₇₅P on Ge(110)", "family": "junctions between semiconductors of different families", "design": {"substrate": "Ge", "face": "110", "first": "Ge", "second": "In0.125Al0.875P"}, "junction": "Ge/In₀.₁₂₅Al₀.₈₇₅P on Ge(110)", "substrate": "Ge", "face": "110", "method": "VASP. Each layer is strained to the substrate's lattice and relaxed in r²SCAN+rVV10. Its band edges are HSE06's, plus the shift that spin–orbit coupling gives the valence edge in r²SCAN. A superlattice of the two, relaxed in r²SCAN, lines them up. An alloy's conduction edge is the centre of its lowest unfolded valley. Its valence edge comes from the centre of its cell's three top levels, split again by the standard three-band formula, with its parents' calculated splitting under this strain and the cell's own strength of spin–orbit coupling.", "check_against_measurements": {"summary": "Against 14 measured junctions between families, the barrier for holes missed by 0.38 eV on average and by up to 0.75. Ten have germanium or its tin alloy as one side, six of them from one laboratory, and all ten steps came out too large in size. Only two join a III–V to a II–VI, and both came out about 0.2 eV too small. The other two, with silicon and copper chloride, came out 0.6 eV too small, and silicon-rich layers were left out of these rules after that was seen. Ten were measured on (001), where the offset depends on the interface's make-up, and all were calculated on (110). Barriers for electrons missed by 0.34 on average, their changes were no better than predicting none, and the gaps weren't scored.", "properties": {"barrier for holes": {"bar": "missed, with values 0.38 eV off on average against a bar of 0.34, though its error in a change is 0.17 where predicting no change has 0.49", "least_change_taken_as_resolved": "0.65 eV"}}, "failed": {"barrier for electrons": "an error in a change of 0.34 eV, against a bar of 0.17 and 0.33 for predicting no change"}}, "limits": "The atoms are at rest and the interfaces abrupt. Each layer is taken as coherent and uniform, whether or not it could be grown so. This method's gaps are mostly too small, by up to about 0.3 eV in cubic III–V compounds, 0.5 in cubic II–VI ones and 0.9 in ZnO, so it can close a narrow gap that is really open. Real interfaces between families mix and dope each other, which is left out. Against the centre of the top levels in cells of 256 atoms, in r²SCAN without spin–orbit coupling, an alloy's valence edge was mostly within 0.04 eV, but up to 0.12 too low in alloys of very unlike anions, whose highest, partly localised level lay up to 0.18 above it. The small cell also mixes the valleys, so the conduction edge can lie 0.3 eV above the cell's lowest level, and is then uncertain by about 0.1.", "definition": "A barrier is the step in energy that a carrier meets in passing from the first layer into the second, as the mean of the superlattice's two interfaces. For electrons it is the second layer's conduction edge less the first's, and for holes the first layer's valence edge less the second's.", "barriers_eV": {"HSE06": {"electrons": -0.12, "holes": 1.402}, "HSE06 with spin–orbit coupling": {"electrons": -0.12, "holes": 1.495}}, "alignment_as_calculated": "of type II, with electrons in the second layer and holes in the first, whose edges lie 0.60 eV apart (within the method's error of touching), though its smaller barrier is near enough to zero for the method's error to change the type", "first_layer": {"material": "Ge", "cell": "four atoms", "unstrained_a_by_Vegards_law_A": 5.65, "mean_strain_in_plane_percent": 0.0, "strain_along_growth_axis_percent": -0.0, "mean_tensile_stress_in_plane_GPa": -0.1, "mean_bond_lengths_A": {"Ge–Ge": 2.447}, "band_gap_eV": {"HSE06": 0.812, "HSE06 with spin–orbit coupling": 0.716}, "HSE06_valleys_above_conduction_edge_eV": {"L": [-0.0, -0.0, 0.0, 0.0], "Γ": [0.09], "Δ": [0.24, 0.24, 0.24], "X": [0.44, 0.44, 0.44]}, "r2SCAN_splitting_of_top_two_valence_bands_eV": 0.0, "structure_before_relaxing": {"cell_A": [[3.995, 0.0, 0.0], [0.0, 5.65, 0.0], [0.0, 0.0, 3.995]], "symbols": ["Ge", "Ge", "Ge", "Ge"], "positions_A": [[0.0, 0.0, 0.999], [0.0, 1.412, 2.996], [1.998, 2.825, 2.996], [1.998, 4.238, 0.999]]}, "structure_after_relaxing": {"cell_A": [[3.995, 0.0, 0.0], [0.0, 5.65, 0.0], [0.0, 0.0, 3.995]], "symbols": ["Ge", "Ge", "Ge", "Ge"], "positions_A": [[0.0, 0.0, 0.999], [0.0, 1.412, 2.996], [1.998, 2.825, 2.996], [1.998, 4.238, 0.999]]}}, "second_layer": {"material": "In0.125Al0.875P", "cell": "one special quasirandom structure of 32 atoms", "unstrained_a_by_Vegards_law_A": 5.516, "mean_strain_in_plane_percent": 2.43, "strain_along_growth_axis_percent": -1.43, "mean_tensile_stress_in_plane_GPa": 4.4, "mean_bond_lengths_A": {"Al–P": 2.4, "In–P": 2.538}, "band_gap_eV": {"HSE06": 2.094, "HSE06 with spin–orbit coupling": 2.091}, "HSE06_valleys_above_conduction_edge_eV": {"X": [0.0, 0.02, 0.0], "Δ": [0.15, 0.15, 0.15], "L": [0.8, 0.79, 1.09, 1.08], "Γ": [1.07]}, "splitting_of_top_two_valence_bands_from_its_parents_under_this_strain_eV": 0.253, "small_cells_own_highest_level_above_the_valence_edge_eV": 0.011, "structure_before_relaxing": {"cell_A": [[7.99, 0.0, 0.0], [0.0, 11.3, 0.0], [0.0, 0.0, 7.689]], "symbols": ["In", "P", "Al", "P", "Al", "P", "In", "P", "Al", "P", "Al", "P", "Al", "P", "Al", "P", "Al", "P", "Al", "P", "Al", "P", "Al", "P", "Al", "P", "Al", "P", "Al", "P", "Al", "P"], "positions_A": [[0.0, 0.0, 0.961], [0.0, 1.412, 2.883], [1.998, 2.825, 2.883], [1.998, 4.238, 0.961], [0.0, 0.0, 4.806], [0.0, 1.412, 6.728], [1.998, 2.825, 6.728], [1.998, 4.238, 4.806], [0.0, 5.65, 0.961], [0.0, 7.062, 2.883], [1.998, 8.475, 2.883], [1.998, 9.888, 0.961], [0.0, 5.65, 4.806], [0.0, 7.062, 6.728], [1.998, 8.475, 6.728], [1.998, 9.888, 4.806], [3.995, 0.0, 0.961], [3.995, 1.412, 2.883], [5.993, 2.825, 2.883], [5.993, 4.238, 0.961], [3.995, 0.0, 4.806], [3.995, 1.412, 6.728], [5.993, 2.825, 6.728], [5.993, 4.238, 4.806], [3.995, 5.65, 0.961], [3.995, 7.062, 2.883], [5.993, 8.475, 2.883], [5.993, 9.888, 0.961], [3.995, 5.65, 4.806], [3.995, 7.062, 6.728], [5.993, 8.475, 6.728], [5.993, 9.888, 4.806]]}, "structure_after_relaxing": {"cell_A": [[7.99, 0.0, 0.0], [0.0, 11.3, 0.0], [0.0, 0.0, 7.69]], "symbols": ["In", "P", "Al", "P", "Al", "P", "In", "P", "Al", "P", "Al", "P", "Al", "P", "Al", "P", "Al", "P", "Al", "P", "Al", "P", "Al", "P", "Al", "P", "Al", "P", "Al", "P", "Al", "P"], "positions_A": [[-0.014, -0.054, 0.983], [0.005, 1.516, 2.975], [2.011, 2.848, 2.897], [1.999, 4.34, 1.051], [-0.016, -0.025, 4.785], [-0.103, 1.424, 6.637], [2.015, 2.819, 6.717], [2.004, 4.358, 4.716], [-0.014, 5.662, 0.974], [-0.01, 7.098, 2.884], [2.014, 8.442, 2.901], [2.099, 9.813, 0.962], [-0.015, 5.665, 4.793], [-0.001, 7.078, 6.728], [2.013, 8.44, 6.71], [1.996, 9.903, 4.804], [4.011, -0.04, 0.98], [3.994, 1.429, 2.884], [5.981, 2.837, 2.897], [5.991, 4.255, 0.961], [4.011, -0.035, 4.788], [4.098, 1.338, 6.731], [5.977, 2.834, 6.716], [5.981, 4.274, 4.807], [4.008, 5.66, 0.975], [4.006, 7.074, 2.898], [5.978, 8.434, 2.901], [5.89, 9.789, 0.971], [4.007, 5.655, 4.794], [3.996, 7.055, 6.716], [5.977, 8.436, 6.708], [5.995, 9.88, 4.791]]}}, "superlattice_before_relaxing": {"cell_A": [[7.99, 0.0, 0.0], [0.0, 11.3, 0.0], [0.0, 0.0, 31.36]], "symbols": ["Ge", "Ge", "Ge", "Ge", "Ge", "Ge", "Ge", "Ge", "Ge", "Ge", "Ge", "Ge", "Ge", "Ge", "Ge", "Ge", "Ge", "Ge", "Ge", "Ge", "Ge", "Ge", "Ge", "Ge", "Ge", "Ge", "Ge", "Ge", "Ge", "Ge", "Ge", "Ge", "Ge", "Ge", "Ge", "Ge", "Ge", "Ge", "Ge", "Ge", "Ge", "Ge", "Ge", "Ge", "Ge", "Ge", "Ge", "Ge", "Ge", "Ge", "Ge", "Ge", "Ge", "Ge", "Ge", "Ge", "Ge", "Ge", "Ge", "Ge", "Ge", "Ge", "Ge", "Ge", "In", "P", "Al", "P", "Al", "P", "In", "P", "Al", "P", "Al", "P", "Al", "P", "Al", "P", "Al", "P", "Al", "P", "Al", "P", "Al", "P", "Al", "P", "Al", "P", "Al", "P", "Al", "P", "In", "P", "Al", "P", "Al", "P", "In", "P", "Al", "P", "Al", "P", "Al", "P", "Al", "P", "Al", "P", "Al", "P", "Al", "P", "Al", "P", "Al", "P", "Al", "P", "Al", "P", "Al", "P"], "positions_A": [[7.99, 0.0, 0.999], [7.99, 1.412, 2.996], [1.998, 2.825, 2.996], [1.998, 4.238, 0.999], [7.99, 0.0, 4.994], [7.99, 1.412, 6.992], [1.998, 2.825, 6.992], [1.998, 4.238, 4.994], [7.99, 0.0, 8.989], [7.99, 1.412, 10.987], [1.998, 2.825, 10.987], [1.998, 4.238, 8.989], [7.99, 0.0, 12.984], [7.99, 1.412, 14.982], [1.998, 2.825, 14.982], [1.998, 4.238, 12.984], [7.99, 5.65, 0.999], [7.99, 7.062, 2.996], [1.998, 8.475, 2.996], [1.998, 9.888, 0.999], [7.99, 5.65, 4.994], [7.99, 7.062, 6.992], [1.998, 8.475, 6.992], [1.998, 9.888, 4.994], [7.99, 5.65, 8.989], [7.99, 7.062, 10.987], [1.998, 8.475, 10.987], [1.998, 9.888, 8.989], [7.99, 5.65, 12.984], [7.99, 7.062, 14.982], [1.998, 8.475, 14.982], [1.998, 9.888, 12.984], [3.995, 0.0, 0.999], [3.995, 1.412, 2.996], [5.993, 2.825, 2.996], [5.993, 4.238, 0.999], [3.995, 0.0, 4.994], [3.995, 1.412, 6.992], [5.993, 2.825, 6.992], [5.993, 4.238, 4.994], [3.995, 0.0, 8.989], [3.995, 1.412, 10.987], [5.993, 2.825, 10.987], [5.993, 4.238, 8.989], [3.995, 0.0, 12.984], [3.995, 1.412, 14.982], [5.993, 2.825, 14.982], [5.993, 4.238, 12.984], [3.995, 5.65, 0.999], [3.995, 7.062, 2.996], [5.993, 8.475, 2.996], [5.993, 9.888, 0.999], [3.995, 5.65, 4.994], [3.995, 7.062, 6.992], [5.993, 8.475, 6.992], [5.993, 9.888, 4.994], [3.995, 5.65, 8.989], [3.995, 7.062, 10.987], [5.993, 8.475, 10.987], [5.993, 9.888, 8.989], [3.995, 5.65, 12.984], [3.995, 7.062, 14.982], [5.993, 8.475, 14.982], [5.993, 9.888, 12.984], [7.976, 11.246, 16.963], [0.005, 1.516, 18.955], [2.011, 2.848, 18.877], [1.999, 4.34, 17.032], [7.975, 11.275, 20.765], [7.887, 1.424, 22.618], [2.015, 2.819, 22.698], [2.004, 4.358, 20.696], [7.977, 5.662, 16.954], [7.981, 7.098, 18.865], [2.014, 8.442, 18.882], [2.099, 9.813, 16.942], [7.975, 5.665, 20.774], [7.989, 7.078, 22.708], [2.013, 8.44, 22.69], [1.996, 9.903, 20.785], [4.011, 11.26, 16.961], [3.994, 1.429, 18.864], [5.981, 2.837, 18.877], [5.991, 4.255, 16.942], [4.011, 11.265, 20.769], [4.098, 1.338, 22.711], [5.977, 2.834, 22.696], [5.981, 4.274, 20.788], [4.008, 5.66, 16.956], [4.006, 7.074, 18.878], [5.978, 8.434, 18.881], [5.89, 9.789, 16.952], [4.007, 5.655, 20.775], [3.996, 7.055, 22.696], [5.977, 8.436, 22.689], [5.995, 9.88, 20.772], [7.976, 11.246, 24.653], [0.005, 1.516, 26.645], [2.011, 2.848, 26.567], [1.999, 4.34, 24.722], [7.975, 11.275, 28.455], [7.887, 1.424, 30.308], [2.015, 2.819, 30.387], [2.004, 4.358, 28.386], [7.977, 5.662, 24.644], [7.981, 7.098, 26.554], [2.014, 8.442, 26.572], [2.099, 9.813, 24.632], [7.975, 5.665, 28.464], [7.989, 7.078, 30.398], [2.013, 8.44, 30.38], [1.996, 9.903, 28.475], [4.011, 11.26, 24.65], [3.994, 1.429, 26.554], [5.981, 2.837, 26.567], [5.991, 4.255, 24.631], [4.011, 11.265, 28.459], [4.098, 1.338, 30.401], [5.977, 2.834, 30.386], [5.981, 4.274, 28.477], [4.008, 5.66, 24.645], [4.006, 7.074, 26.568], [5.978, 8.434, 26.571], [5.89, 9.789, 24.641], [4.007, 5.655, 28.464], [3.996, 7.055, 30.386], [5.977, 8.436, 30.378], [5.995, 9.88, 28.462]]}, "superlattice_after_relaxing": {"cell_A": [[7.99, 0.0, 0.0], [0.0, 11.3, 0.0], [0.0, 0.0, 31.36]], "symbols": ["Ge", "Ge", "Ge", "Ge", "Ge", "Ge", "Ge", "Ge", "Ge", "Ge", "Ge", "Ge", "Ge", "Ge", "Ge", "Ge", "Ge", "Ge", "Ge", "Ge", "Ge", "Ge", "Ge", "Ge", "Ge", "Ge", "Ge", "Ge", "Ge", "Ge", "Ge", "Ge", "Ge", "Ge", "Ge", "Ge", "Ge", "Ge", "Ge", "Ge", "Ge", "Ge", "Ge", "Ge", "Ge", "Ge", "Ge", "Ge", "Ge", "Ge", "Ge", "Ge", "Ge", "Ge", "Ge", "Ge", "Ge", "Ge", "Ge", "Ge", "Ge", "Ge", "Ge", "Ge", "In", "P", "Al", "P", "Al", "P", "In", "P", "Al", "P", "Al", "P", "Al", "P", "Al", "P", "Al", "P", "Al", "P", "Al", "P", "Al", "P", "Al", "P", "Al", "P", "Al", "P", "Al", "P", "In", "P", "Al", "P", "Al", "P", "In", "P", "Al", "P", "Al", "P", "Al", "P", "Al", "P", "Al", "P", "Al", "P", "Al", "P", "Al", "P", "Al", "P", "Al", "P", "Al", "P", "Al", "P"], "positions_A": [[7.971, 0.023, 1.019], [7.986, 1.534, 2.96], [1.998, 2.952, 3.024], [1.998, 4.365, 1.046], [7.993, 0.124, 4.967], [7.991, 1.53, 6.97], [1.998, 2.941, 7.022], [1.998, 4.341, 5.026], [7.99, 0.112, 8.959], [7.991, 1.515, 10.954], [1.995, 2.933, 11.009], [1.998, 4.354, 9.015], [7.99, 0.122, 12.956], [7.992, 1.541, 14.93], [2.024, 2.912, 14.961], [2.005, 4.372, 12.993], [7.964, 5.737, 0.998], [7.983, 7.193, 2.979], [1.998, 8.605, 2.988], [1.996, 9.917, 0.926], [7.993, 5.758, 4.972], [7.99, 7.174, 6.975], [1.998, 8.589, 6.996], [1.997, 10.002, 4.995], [7.99, 5.768, 8.984], [7.99, 7.178, 10.985], [1.995, 8.599, 11.011], [1.997, 10.0, 8.999], [7.99, 5.783, 12.992], [7.989, 7.09, 15.058], [2.017, 8.498, 14.985], [2.002, 10.004, 13.029], [4.014, 0.023, 0.997], [3.999, 1.532, 2.951], [5.992, 2.96, 2.986], [5.991, 4.267, 0.92], [3.992, 0.123, 4.967], [3.994, 1.527, 6.979], [5.992, 2.941, 7.001], [5.992, 4.347, 4.999], [3.996, 0.113, 8.98], [3.995, 1.52, 10.984], [5.995, 2.933, 11.009], [5.992, 4.351, 9.006], [3.996, 0.13, 12.996], [3.994, 1.443, 15.057], [5.967, 2.912, 14.98], [5.986, 4.37, 13.001], [4.021, 5.74, 1.003], [4.002, 7.192, 2.983], [5.991, 8.605, 3.026], [5.993, 9.88, 0.958], [3.992, 5.757, 4.972], [3.995, 7.173, 6.972], [5.992, 8.59, 7.002], [5.993, 10.015, 5.013], [3.996, 5.769, 8.978], [3.996, 7.192, 10.967], [5.996, 8.598, 11.011], [5.993, 10.0, 9.003], [3.996, 5.784, 12.954], [3.997, 7.054, 15.027], [5.974, 8.5, 14.979], [5.989, 10.003, 13.025], [7.993, 11.225, 16.94], [0.002, 1.409, 19.002], [2.007, 2.716, 18.866], [1.998, 4.173, 16.97], [7.973, 11.159, 20.789], [7.887, 1.313, 22.64], [2.014, 2.713, 22.67], [2.004, 4.262, 20.663], [7.991, 5.545, 16.997], [7.985, 6.989, 18.895], [2.011, 8.325, 18.895], [2.088, 9.75, 16.994], [7.975, 5.562, 20.793], [7.99, 6.974, 22.72], [2.013, 8.333, 22.688], [1.996, 9.796, 20.788], [3.993, 11.196, 17.002], [3.994, 1.327, 18.92], [5.984, 2.713, 18.905], [5.993, 4.175, 17.001], [4.013, 11.15, 20.795], [4.099, 1.235, 22.722], [5.978, 2.726, 22.695], [5.981, 4.175, 20.793], [3.995, 5.542, 16.993], [4.001, 6.968, 18.903], [5.98, 8.322, 18.867], [5.903, 9.759, 16.98], [4.008, 5.553, 20.793], [3.994, 6.95, 22.711], [5.977, 8.327, 22.682], [5.994, 9.766, 20.764], [7.977, 11.144, 24.685], [0.003, 1.421, 26.683], [2.013, 2.746, 26.556], [1.998, 4.229, 24.702], [7.978, 11.152, 28.475], [7.899, 1.264, 30.376], [1.996, 2.735, 30.404], [2.003, 4.249, 28.37], [7.978, 5.553, 24.645], [7.981, 6.991, 26.549], [2.016, 8.328, 26.543], [2.1, 9.711, 24.62], [7.98, 5.544, 28.446], [7.99, 7.011, 30.343], [1.995, 8.384, 30.338], [1.997, 9.802, 28.417], [4.012, 11.155, 24.654], [3.994, 1.332, 26.55], [5.98, 2.735, 26.55], [5.992, 4.15, 24.62], [4.009, 11.147, 28.435], [4.085, 1.266, 30.343], [5.993, 2.709, 30.343], [5.987, 4.166, 28.449], [4.007, 5.548, 24.65], [4.006, 6.961, 26.574], [5.977, 8.32, 26.543], [5.891, 9.686, 24.626], [4.006, 5.54, 28.474], [3.996, 7.02, 30.355], [5.995, 8.382, 30.342], [5.995, 9.782, 28.409]]}, "run_times": ["r²SCAN+rVV10 relaxation of a strained layer in VASP, 2 runs (4 to 32 atoms): 65 to 803 s each on 16 vCPUs (Intel Xeon).", "r²SCAN and HSE06 levels of a strained layer in VASP, 2 runs (4 to 32 atoms): 246 to 568 s each on 16 vCPUs (AMD EPYC, Intel Xeon).", "r²SCAN levels of a strained layer, without and with spin–orbit coupling, in VASP, 2 runs (4 to 32 atoms): 62 to 317 s each on 16 vCPUs (Intel Xeon).", "r²SCAN relaxation of the superlattice in VASP (128 atoms): 1,673 s on 60 vCPUs (AMD EPYC)."]}